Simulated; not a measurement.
{"formula": "Cu2InAlTe4", "space_group": "I-42m", "property": "vacancy", "of": {"defect": "Al vacancy", "ends_as": "Cu on Al's site, 4.3 Å from a vacancy of Cu", "charge": 0}, "method": {"name": "r²SCAN+rVV10 supercell, relaxed in a fixed cell", "program": "dft", "known_error": "In 25 pure metals the vacancy's energy was 0.3 eV from the measured one on average and up to 1.1 eV off, and five vacancies other than O's in compounds with a gap were 0.2 to 1.1 eV too low; no alloy or metallic compound was checked, and of magnetic compounds only two oxides, whose O vacancies were 0.3 and 0.9 eV too high."}, "notes": ["It is in a supercell of 64 atoms that repeats every 12.2 Å.", "In the compound the chemical potential of Al is at most its element's, and wherever it is lower, the vacancy costs less by as much.", "This functional tends to spread holes that may really be localised, with a distortion and a deep level, and no starting structure was made to localise a single one.", "Only the neutral defect was calculated, though in a crystal with a gap a charged one may cost less.", "The values leave out spin–orbit coupling.", "The remaining notes are on the crystal's structure and ground state.", "r²SCAN+rVV10 puts Cu's and Ag's filled d levels too high, so such a compound's gap is typically 0.6 to 1.1 eV too narrow, and can close.", "With spin–orbit coupling a gap in r²SCAN+rVV10 is usually too narrow, so it needn't be nearer the real one than the gap without."], "caution": "Some of these results are doubtful; see the notes after them.", "values": {"formation_energy_with_its_atom_put_in_its_element_eV": 1.72, "the_same_with_no_atom_moved_eV": 2.66, "element_as": "fcc Al (space group Fm-3m)", "change_of_net_moment_muB": null}, "structure": {"cell": {"a": 6.1, "c": 12.197}, "sites": [["Cu", "4d", 0, 0.5, 0.25], ["In", "2a", 0, 0, 0], ["Al", "2b", 0, 0, 0.5], ["Te", "8i", 0.2372, 0.2372, 0.3638]], "relaxed_in": "r²SCAN+rVV10", "starting_structure": "a calculated one from the Alexandria database"}, "ground_state": {"method": "r²SCAN+rVV10", "program": "dft", "energy_above_hull_meV_per_atom": 3, "magnetic_order": "none"}, "notes_on_the_results": {"notes": ["Relaxing moves the nearest atoms: 4 Te by 0.07 Å inwards on average. One Cu atom moves into the empty site and leaves its own, so the defect is an antisite, 4.3 Å from a vacancy of Cu. The distances that shorten by 0.4 Å or more, to under 3.6 Å, are 1 Cu–Te from 6.67 to 2.56 Å, 1 Cu–Te from 5.18 to 2.57 Å and 1 Cu–Te from 4.92 to 2.58 Å.", "It has no moment in this cell, where both spins share an odd number of electrons equally, though a lone vacancy would have at least one unpaired. The crystal's gap in r²SCAN+rVV10 is 0.65 eV, and the vacancy leaves 3.0 holes in the valence band or near it. Electrons or holes crowd the band of so small a cell, and an estimate of that, 0.23 eV, has been taken off the energy. Even so, the vacancy's energy can lie 0.5 eV from a lone one's.", "A learned potential (PET-OMat) gave DFT its first guess, and found no other low minimum by pushing the atoms around this vacancy. Three further starting structures for DFT had a new bond between two of the vacancy's anions, or one anion moved into the empty site. Those gave no clearly lower form. The potential also relaxed nearby atoms of other elements into the empty site. Only its lowest result was a further starting structure for DFT, with one Cu moved in from 4.3 Å away. That led to the lowest form. No run began with a new bond between the anions around the site that the Cu left, which might lower the form with the moved Cu. A form with the site still empty could persist behind a barrier, which wasn't calculated. Such a search can miss a still lower form. Also relaxed: the same site from its first guess, 0.49 eV higher (its largest move is Te's 0.19 Å)."]}, "run_times": {"this_property": ["The learned potential PET-OMat, relaxations of a supercell with a vacancy (63 atoms, 1 defect position): 32 s on 16 vCPUs (AMD EPYC).", "r²SCAN+rVV10 relaxation in a fixed cell, 4 runs (63 atoms, 9 k-points): from 72 s (5 steps) to 5.8 min (14 steps) on 16 vCPUs (Intel Xeon), summing to 12 min.", "r²SCAN+rVV10 single point, 10 runs (63 atoms): from 25 s (9 k-points) to 4.4 min (9 k-points, spin-polarised) on 16 vCPUs (Intel Xeon), summing to 20 min.", "r²SCAN+rVV10 single point (8 atoms, 72 k-points): 8 s on 4 vCPUs (Intel Xeon).", "r²SCAN+rVV10 relaxation in a fixed cell, 2 runs (9 k-points): 2.3 min (64 atoms, 4 steps) and 6.1 min (63 atoms, 5 steps) on 16 vCPUs (Intel Xeon).", "r²SCAN+rVV10 single point, 3 runs (63 atoms): from 3.4 min to 5.0 min (both of those: 9 k-points, spin-polarised) on 16 vCPUs (Intel Xeon), summing to 13 min.", "r²SCAN+rVV10 single point, 2 runs (63 atoms, 9 k-points, spin-polarised): 5.4 to 5.7 min each on 4 vCPUs (Intel Xeon).", "Together these used 15 vCPU-hours.", "Its runs, timed or not, include those on the perfect crystal, but not any shared ones behind its element's energy.", "Besides those, the learned potential PET-OMat, relaxations with an atom of another element moved into the empty site: 7 min on 16 vCPUs (AMD EPYC), for 64 vacancies at once."]}}